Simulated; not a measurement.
{"property": "adsorption energy", "adsorbate": "GaEt3", "adsorbate_name": "triethylgallium", "adsorbate_formula": "C6H15Ga", "surface": "bare Ru(0001)", "series": ["Adsorption of compounds of Ga on bare Ru(0001), changing the ligands", "Adsorption of GaEt3 on the close-packed faces of bare metals, changing the metal", "Adsorption of GaEt3 on the metals, nitrides and oxides that meet in selective deposition, changing the surface", "Adsorption of GaEt3 on Ru(0001), changing how the surface is ended"], "definition": "The energy of the slab with one adsorbate, less those of the relaxed clean slab and the free adsorbate, so that a negative one means binding. It has no zero-point, thermal or spin–orbit term.", "method": "Plane-wave PAW DFT, with a dipole correction and Gaussian smearing of 0.2 eV, extrapolated to none. r²SCAN+rVV10 relaxed the slabs at a cutoff of 570 eV with a shifted 2×2 mesh, and their energies are single points with a shifted 3×3 mesh. rev-vdW-DF2 and vdW-DF2 each relaxed the lowest structure and its references again, with no search of its own (so a looser form may be lower in it) and with the slab scaled to its own lattice, at 510 eV (570 for vdW-DF2). The free adsorbate is in a box, at Γ with 0.01 eV of smearing, relaxed from a conformer that the learned potential OrbMol chose. The DFT code's cutoffs are the middle of a smooth edge, and its single points have its search for lower electronic states. The slab's runs have no spin.", "slab": "The slab was cut from the bulk crystal, with 4 atomic layers. The lowest 2 are held at the bulk's places. Its cell has 64 Ru, and one adsorbate on one side, which is 0.99 per nm².", "search": "The learned potential PET-MAD with D3 and another learned potential proposed poses from 240 starts and 48 further moves. DFT took a few steps in 13 trials, and went on to relax 5. The search was for the whole molecule, and didn't look for its reactions, whose products may lie much lower. Starts were put in contact, so a barrier may lie between the gas and a structure here.", "known_errors": "Against 16 measured energies of NH₃ and small organic molecules on Cu, Ag, Au and Pt, r²SCAN+rVV10 failed our check. It missed them by 0.22 eV on average (31% of their mean), always binding too strongly, and changes between like cases by 0.22 eV (42%). The other methods' errors in the energies were 11% in rev-vdW-DF2, 34% in vdW-DF2 and 55% in RPBE (4 cases). None of those adsorbates had Ga. Against the RPA on its own structures, on Cu, Ru, Mo and TiN, r²SCAN+rVV10 bound molecules more strongly by 0.42 eV on average (44%, in 38 cases), and atoms and radicals by 0.45 eV (12%, in 17). rev-vdW-DF2 did so by 21% and 13%. In 70 random cases, two searches that were at least as thorough as this one differed by over 0.05 eV in five (by up to 1.2 eV, or about 50%), and in a sixth only one of them found a minimum with the molecule whole. So a lower structure is missed in a few per cent or more. In 25 cases, 1.3 to 2 times the area moved the energy by 0.02 eV on average (1%), and 0.19 at most. On ten metallic faces two more held layers moved CO's and O's energies by 0.06 eV on average (2%), and by 0.13 at most.", "adsorption_energy_eV": {"r²SCAN+rVV10": -2.33, "rev-vdW-DF2": -1.86, "vdW-DF2": null}, "why_null": {"vdW-DF2": "It didn't keep this form in that functional. It is split into C4H10Ga (bonded to the surface's Ru) and C2H5 (bonded to the surface's Ru). Within the adsorbate 1 Ga–C bond opened."}, "agreement": "The 2 functionals agree on the sign. They span 0.47 eV, or 20% of r²SCAN+rVV10's value.", "lower_product_from_another_start": {"about": "So in r²SCAN+rVV10 the whole adsorbate is at best metastable. The barrier to this wasn't calculated and may be high, and other products may lie lower.", "binding": "It is split into C2H5Ga (bonded to the surface's Ru) and 2 × C2H5 (bonded to the surface's Ru). Within the adsorbate 2 Ga–C bonds opened.", "energy_from_the_same_zero_eV": {"r²SCAN+rVV10": -3.59, "rev-vdW-DF2": -3.21, "vdW-DF2": -1.84}}, "log10_of_the_desorption_rate_per_s": {"about": "Only an estimate, which takes the binding energy for the barrier. Its prefactor of 1e16 per second is assumed, and could be off by two or three powers of ten. Each 0.1 eV of error in the energy is about another, and r²SCAN+rVV10 mostly binds too strongly, so the true rate is probably higher, and may lie outside the range. A reaction may come first.", "150 °C": {"r²SCAN+rVV10": -12, "range_over_the_functionals": [-12, -6]}, "300 °C": {"r²SCAN+rVV10": -4, "range_over_the_functionals": [-4, 0]}}, "in_r²SCAN+rVV10": {"geometry": {"about": "A bond here is a distance within 0.4 Å of the sum of two covalent radii, or 0.3 Å with H.", "binding": "Its Ga is bonded to 3 Ru of the surface; 3 of its C are each bonded to 1 Ru of the surface.", "bonds_to_the_surface": {"adsorbate Ga (which had bonds to 3 C) to surface Ru": {"ang": [2.6, 2.6, 2.6], "bond_index_ICOBI": [0.26, 0.26, 0.26]}, "adsorbate C (which had bonds to 1 C, 2 H and 1 Ga) to surface Ru": {"ang": [2.56, 2.56, 2.56], "bond_index_ICOBI": [0.14, 0.14, 0.14]}}, "height_of_its_lowest_Ga_over_the_outermost_Ru_ang": 2.1, "its_most_changed_bonds_free_and_adsorbed_ang": {"Ga–C": [[1.971, 2.03], [1.971, 2.03], [1.971, 2.029]], "C–H": [[1.096, 1.128], [1.096, 1.128], [1.096, 1.127], [1.092, 1.097]]}, "angles_free_and_adsorbed_deg": {"at its bonded Ga": [[119.9, 120.0, 120.0], [113.9, 114.0, 114.2]]}, "largest_move_in_the_slab_but_for_H_ang": {"Ru": 0.1}, "shortest_distance_to_its_periodic_images_ang": 4.96}, "parts_of_the_energy_eV": {"straining_the_slab": 0.22, "straining_the_adsorbate": 0.64, "between_its_periodic_images_without_the_slab": -0.01, "joining_the_two_in_those_shapes": -3.18}, "rVV10's_term_within_the_whole_eV": -0.94, "bader_charges_e": {"net_on_the_adsorbate's_atoms": -0.14, "at_its_closest_bonds_before_and_after": {"adsorbate Ga (which had bonds to 3 C)": [1.26, 1.06], "adsorbate C (which had bonds to 1 C, 2 H and 1 Ga)": [-0.36, -0.41], "surface Ru": [-0.06, 0.0]}}, "dipole_of_the_free_adsorbate_debye": 0.01, "work_function_clean_and_covered_eV": [5.15, 4.06], "d_band_centre_of_the_clean_site_from_the_fermi_level_eV": {"Ru": -1.59}, "other_relaxed_structures": [{"binding": "Its Ga is bonded to 3 Ru of the surface; 3 of its C are each bonded to 1 Ru of the surface.", "closest_bonds": ["adsorbate Ga (which had bonds to 3 C) to surface Ru, 2.61 Å", "adsorbate Ga (which had bonds to 3 C) to surface Ru, 2.62 Å"], "energy_from_the_same_zero_eV": -2.29}], "structure": {"about": "In Å, from the slab's nearest atom, with z along the outward normal.", "cell_ang": [[10.788, 0.0, 0.0], [-5.394, 9.343, 0.0], [0.0, 0.0, 27.0]], "adsorbate": ["Ga -0.01 -1.62 2.03", "C -2.68 -1.54 3.28", "C -1.76 -2.51 2.54", "H -3.63 -2.02 3.55", "H -2.22 -1.17 4.20", "H -2.93 -0.67 2.66", "H -2.39 -3.05 1.77", "H -1.43 -3.34 3.16", "C 1.42 0.65 3.27", "C 0.12 0.34 2.54", "H 2.29 0.42 2.66", "H 1.49 1.71 3.53", "H 1.50 0.07 4.20", "H -0.77 0.48 3.16", "H -0.04 1.15 1.77", "C 1.26 -3.99 3.27", "C 1.64 -2.71 2.53", "H 0.72 -3.77 4.20", "H 0.62 -4.64 2.66", "H 2.15 -4.57 3.53", "H 2.41 -2.97 1.76", "H 2.20 -2.00 3.16"], "nearest_atoms_of_the_slab": ["Ru 0.00 0.00 0.00", "Ru 1.39 -2.44 0.00", "Ru -1.42 -2.43 0.00", "Ru 4.07 -2.39 -0.08", "Ru -2.71 -4.77 -0.08", "Ru -1.38 2.29 -0.08", "Ru 1.36 2.30 -0.09", "Ru 2.70 -4.77 -0.09", "Ru -4.09 -2.40 -0.09", "Ru 2.73 -0.04 -0.08", "Ru -0.01 -4.78 -0.08", "Ru -2.74 -0.05 -0.08", "Ru 1.35 -7.07 -0.07", "Ru 4.03 2.27 -0.07", "Ru -5.40 -0.07 -0.07"]}}, "as_the_other_functionals_relaxed_it": {"rev-vdW-DF2": {"lattice_longer_by_percent": 0.5, "bond_from_its_Ga_to_Ru_ang": 2.62}}, "orbital_levels_from_the_vacuum_eV": {"about": "An empty level within 1.2 eV of the vacuum is left out.", "r²SCAN+rVV10": {"free_adsorbate": {"highest_filled": -5.84}}}, "runs_below": "They are those on the slab with its adsorbate, and any that ran out of memory. The references' had like inputs, and are left out with their warnings. The first steps were stopped after six on purpose, which the DFT code can call a failure.", "run_times": ["relaxations with a learned potential, and not DFT (86 atoms): 54 s on one shared H100.", "search for poses with the learned potential PET-MAD-S 1.6.0 and D3 (86 atoms): 1,379 s on 16 vCPUs (AMD EPYC).", "r²SCAN+rVV10 first steps from several poses in the DFT code, 4 runs (86 atoms): 672 to 1,103 s each on 8 vCPUs (AMD EPYC).", "r²SCAN+rVV10 relaxation, 2 runs (86 atoms): 535 to 622 s each on 8 vCPUs (AMD EPYC).", "r²SCAN+rVV10 single point, 3 runs (86 atoms): 455 to 916 s each on 8 vCPUs (AMD EPYC).", "rev-vdW-DF2 relaxation, 2 runs (86 atoms): 374 to 621 s each on 8 vCPUs (AMD EPYC).", "rev-vdW-DF2 single point, 2 runs (86 atoms): 146 to 178 s each on 8 vCPUs (AMD EPYC).", "vdW-DF2 relaxation, 2 runs (86 atoms): 1,374 to 1,626 s each on 8 vCPUs (AMD EPYC).", "vdW-DF2 single point, 2 runs (86 atoms): 175 to 204 s each on 8 vCPUs (AMD EPYC)."]}